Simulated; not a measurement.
{"formula": "BaPbMgTe3", "space_group": "P2_1/m", "property": "Bader charges", "method": {"name": "r²SCAN+rVV10, with Bader's analysis of the density", "program": "our DFT code", "known_error": "In our tests on over 100 crystals, our DFT code's and VASP's mean charges of an element differed by 0.01 e in the median, and by about 0.3 e at most, in perchlorates, where our DFT code's match a calculation with all the electrons."}, "notes": ["Sites are numbered by element in the order of the structure's list, and are given only where an element's atoms differ by 0.05 e or more.", "A Bader charge is not an oxidation state: in a salt it's usually smaller, and in an alloy it also counts how the atoms share the space.", "Our own script averages the atoms' charges, and gives any maximum of the density on a bond between two like atoms of a non-metal or metalloid to those atoms.", "The values leave out spin–orbit coupling.", "The remaining notes are on the crystal's structure and ground state.", "The gap in r²SCAN+rVV10 is typically 20 to 30% too narrow, by our tests.", "With spin–orbit coupling a gap in r²SCAN+rVV10 is usually too narrow, so it needn't be nearer the real one than the gap without."], "structure": {"cell": {"a": 9.62, "b": 4.618, "c": 10.349, "beta": 103.35}, "sites": [["Ba", "2e", 0.1875, 0.25, 0.2208], ["Pb", "2e", 0.6568, 0.25, 0.1278], ["Mg", "2e", 0.0963, 0.25, 0.6075], ["Te", "2e", 0.0985, 0.25, 0.8724], ["Te", "2e", 0.5598, 0.25, 0.824], ["Te", "2e", 0.7947, 0.25, 0.4921]], "relaxed_in": "r²SCAN+rVV10", "starting_structure": "a calculated one from the Alexandria database"}, "values": {"mean_charges_e": {"Ba": 1.42, "Pb": 0.76, "Mg": 1.6, "Te": -1.26}, "charges_of_unlike_sites_e": {"Te1": -1.27, "Te2": -0.96, "Te3": -1.55}, "mean_basin_volumes_Å3": {"Ba": 29.7, "Pb": 28.0, "Mg": 7.3, "Te": 50.9}}, "ground_state": {"method": "r²SCAN+rVV10", "program": "our DFT code", "energy_above_hull_meV_per_atom": 52, "magnetic_order": "none"}, "notes_on_the_results": {"notes": ["The basins leave out 3% of the cell, where the density is under 0.001 electrons per bohr³."]}, "run_times": {"this_property": ["Our DFT code, r²SCAN+rVV10 single point with Bader charges (12 atoms, 80 k-points): 17 s on 16 vCPUs (Intel Xeon)."]}}